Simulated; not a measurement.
{"formula": "RbTlCa2F6", "space_group": "Fm-3m", "property": "refractive index and optical absorption", "method": {"name": "r²SCAN by independent particles, moved to HSE06's gap, without excitons, local fields, phonons or spin–orbit coupling", "program": "dft", "known_error": "In our tests on 54 crystals with direct gaps over 1.2 eV, it missed the refractive index measured below the gap by 3% on average, while Abbe numbers were about a quarter too high, and absorption near the edge was often only half the measured."}, "notes": ["The onsets share the error of HSE06's gap. In our tests on ten halides of Tl or Pb, HSE06 without spin–orbit coupling missed the measured gap by 0.3 eV on average, either way.", "In our tests on five halides of Tl or Pb, HSE06's gap with the coupling was 0.4 to 1.0 eV narrower than the measured one.", "The remaining notes are on the crystal's structure and ground state.", "Without spin–orbit coupling, the gap in r²SCAN of a halide of Tl or Pb is typically about 10% too narrow.", "With spin–orbit coupling a gap in r²SCAN is usually too narrow, so it needn't be nearer the real one than the gap without."], "caution": "Some of these results are doubtful; see the notes after them.", "values": {"refractive_index_at_long_wavelengths": 1.57, "electronic_permittivity": 2.47, "refractive_index_at_589_nm": 1.59, "abbe_number": 48, "onset_of_direct_absorption_at_1_per_μm_eV": 6.79, "onset_above_band_gap_eV": 0.1, "onset_of_direct_absorption_at_10_per_μm_eV": 6.85, "direct_absorption_at_589_nm_per_μm": 0, "efficiency_of_an_ideal_solar_cell_0.5_μm_thick_by_direct_absorption_percent": 0.0}, "structure": {"cell": {"a": 8.892}, "sites": [["Rb", "4a", 0, 0, 0], ["Tl", "4b", 0.5, 0.5, 0.5], ["Ca", "8c", 0.25, 0.25, 0.25], ["F", "24d", 0, 0.25, 0.25]], "relaxed_in": "r²SCAN", "starting_structure": "a calculated one, made by putting other elements into a structure from the Materials Project or the Crystallography Open Database and relaxing it with the learned potential PET-OMat"}, "ground_state": {"method": "r²SCAN", "program": "dft", "energy_above_hull_meV_per_atom": 21, "magnetic_order": "none"}, "notes_on_the_results": {"notes": ["Every transition is moved up by 0.82 eV, which makes the least direct gap 6.79 eV, as in HSE06. The band gap in HSE06 is 6.69 eV, and without phonons nothing is absorbed between the two.", "The transition across r²SCAN's least direct gap, at X, is allowed: its Kane energy 2|p|²/m is 4.11 eV, as a mean over polarisations.", "Up to 14 eV, the mean ε₂, smoothed by 0.1 eV, has 5 peaks, of which the lowest in energy and the most prominent are 4.4 at 7.1 eV, 3.2 at 8.0 eV, 2.2 at 11.0 eV and 2.6 at 11.7 eV.", "Spin–orbit coupling, which is left out, narrows the least direct gap by 0.54 eV, and may move the onsets by as much."]}, "run_times": {"this_property": ["HSE06 single point with band energies, 2 runs (10 atoms, 3×3×3 k-mesh): 10 s (bands at 3 k-points) and 12 s (bands at 1 k-point) on 16 vCPUs (AMD EPYC).", "r²SCAN single point with independent-particle optics (10 atoms, 5×5×5 k-mesh, 91 bands, k·p interpolation between the k-points): 30 s on 4 vCPUs (Intel Xeon).", "r²SCAN single point with independent-particle optics (10 atoms, 5×5×5 k-mesh, 1 k-point for the optics, 34 empty bands): 10 s on 4 vCPUs (Intel Xeon).", "Together these used 8.5 vCPU-minutes."]}}